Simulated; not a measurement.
{"formula": "C28H28N4O2S2", "space_group": "P-1", "property": "relaxed structure and formation energy", "method": {"name": "r²SCAN+rVV10", "program": "dft", "known_error": "On molecular and organic crystals with hydrogen in our tests, none with a Hubbard U, it put 14 formation energies 0.1 eV per atom below their measured enthalpies, and made volumes 5% too small, on average. Its competing phases and elements may have used any of our builds. Put on one zero, their energies agreed within 0.13 meV per atom in nine of ten, but about one magnetic run in fifty ended in another state."}, "notes": ["The hull is built from a list of measured and predicted phases of these elements, in the same method. Most of those were relaxed by a learned potential and then loosely by DFT, which in a few left the potential's cell as it was.", "The formation energy leaves out zero-point energy, which matters with so much hydrogen, and in our tests those of compounds rich in N–H bonds lay 0.06 to 0.19 eV per atom below their measured enthalpies.", "The cohesive energy is relative to free atoms, and not to free molecules.", "An organic compound can lie far above the hull and still keep, since its bonds change only over high barriers.", "The groups are judged by their atoms' distances, and leave out bonds to metals.", "A label such as C1 counts that element's sites, in the structure's order.", "The formation energy is relative to graphite, H₂ molecules, O₂ molecules, N₂ molecules and orthorhombic S₈.", "Our list of phases has no other structure of this formula, so none was compared.", "In a crystal of molecules, the gap in r²SCAN+rVV10 was typically 35 to 45% narrower than by G₀W₀ in our tests."], "structure": {"cell": {"a": 7.727, "b": 9.159, "c": 9.52, "alpha": 73.49, "beta": 81.93, "gamma": 71.66}, "sites": [["C", "2i", 0.0431, 0.2791, 0.2593], ["C", "2i", 0.0728, 0.4366, 0.9977], ["C", "2i", 0.106, 0.1392, 0.3651], ["C", "2i", 0.1287, 0.2962, 0.1179], ["C", "2i", 0.1778, 0.6005, 0.3668], ["C", "2i", 0.2171, 0.9804, 0.8382], ["C", "2i", 0.2196, 0.8595, 0.966], ["C", "2i", 0.2753, 0.1683, 0.0937], ["C", "2i", 0.3008, 0.9449, 0.7085], ["C", "2i", 0.3055, 0.7026, 0.9617], ["C", "2i", 0.3277, 0.0322, 0.2067], ["C", "2i", 0.3873, 0.6651, 0.832], ["C", "2i", 0.3864, 0.787, 0.7044], ["C", "2i", 0.4018, 0.3569, 0.467], ["H", "2i", 0.041, 0.1239, 0.4751], ["H", "2i", 0.071, 0.6271, 0.7123], ["H", "2i", 0.0883, 0.5767, 0.4641], ["H", "2i", 0.1011, 0.6422, 0.2684], ["H", "2i", 0.1578, 0.4348, 0.8967], ["H", "2i", 0.154, 0.1039, 0.8394], ["H", "2i", 0.1561, 0.8879, 0.0675], ["H", "2i", 0.2445, 0.6871, 0.3735], ["H", "2i", 0.3042, 0.0397, 0.6103], ["H", "2i", 0.3058, 0.6069, 0.0597], ["H", "2i", 0.3478, 0.1755, -0.013], ["H", "2i", 0.3932, 0.8476, 0.4784], ["H", "2i", 0.4403, 0.9309, 0.1907], ["H", "2i", 0.4477, 0.5426, 0.8289], ["O", "2i", 0.3144, 0.4572, 0.3508], ["N", "2i", 0.2462, 0.0161, 0.3413], ["N", "2i", 0.4594, 0.7618, 0.5663], ["S", "2i", 0.3439, 0.3681, 0.6409]], "relaxed_in": "r²SCAN+rVV10", "before_relaxation": {"source": "a measured one from the Crystallography Open Database", "space_group": "P-1", "cell": {"a": 7.958, "b": 9.217, "c": 9.684, "alpha": 73.67, "beta": 81.87, "gamma": 70.65}, "sites": [["C", "2i", 0.0448, 0.2793, 0.2557], ["C", "2i", 0.071, 0.4368, 0.9979], ["C", "2i", 0.1088, 0.1405, 0.3602], ["C", "2i", 0.1287, 0.2956, 0.1174], ["C", "2i", 0.1814, 0.6013, 0.3671], ["C", "2i", 0.218, 0.9819, 0.8326], ["C", "2i", 0.2209, 0.8612, 0.9572], ["C", "2i", 0.2748, 0.1685, 0.0948], ["C", "2i", 0.3013, 0.9454, 0.7053], ["C", "2i", 0.3056, 0.7042, 0.9533], ["C", "2i", 0.3291, 0.033, 0.2064], ["C", "2i", 0.3864, 0.6661, 0.8259], ["C", "2i", 0.3859, 0.7871, 0.7014], ["C", "2i", 0.4027, 0.3571, 0.467], ["H", "2i", 0.0496, 0.1314, 0.4532], ["H", "2i", 0.0547, 0.6373, 0.7227], ["H", "2i", 0.0887, 0.5731, 0.4374], ["H", "2i", 0.1291, 0.6599, 0.2741], ["H", "2i", 0.1409, 0.4383, 0.9097], ["H", "2i", 0.1591, 0.0894, 0.8345], ["H", "2i", 0.1651, 0.886, 0.0447], ["H", "2i", 0.232, 0.6679, 0.401], ["H", "2i", 0.3008, 0.0282, 0.6206], ["H", "2i", 0.3083, 0.6218, 0.0387], ["H", "2i", 0.3372, 0.1745, 0.0032], ["H", "2i", 0.406, 0.8331, 0.4897], ["H", "2i", 0.4277, 0.9473, 0.1878], ["H", "2i", 0.4416, 0.5582, 0.8237], ["O", "2i", 0.3203, 0.4585, 0.3509], ["N", "2i", 0.2496, 0.0171, 0.3389], ["N", "2i", 0.4592, 0.761, 0.5645], ["S", "2i", 0.3395, 0.3684, 0.6371]]}}, "values": {"formation_energy_eV_per_atom": -0.066, "energy_above_hull_meV_per_atom": 204, "cohesive_energy_eV_per_atom": 4.95, "band_gap_eV": 2.37, "gap_is_direct": true, "least_direct_gap_eV": 2.37, "density_g_per_cm3": 1.4, "volume_Å3_per_atom": 9.57, "magnetic_order": "none", "covalent_groups_of_non_metals_per_formula_unit": {"C12H10N2": 1, "C8H9NOS": 2}, "dimensions_of_bonding": 0, "is_polar": false, "nearest_neighbours_Å": {"H–N": 1.04, "C–H": 1.08, "C–O": 1.33, "C–C": 1.34, "C–N": 1.34, "C–S": 1.68}, "neighbours": {"C1, C2, C6, C7, C8, C9, C10 and C12": "1 H at 1.08 to 1.09 Å and 2 C at 1.34 to 1.45 Å (C–C–C 119 to 125°)", "C3 and C11": "1 H at 1.08 to 1.09 Å, 1 N at 1.34 Å and 1 C at 1.38 Å (N–C–C 123 to 124°)", "C4": "3 C (2 at 1.40 and 1 at 1.45 Å)", "C5": "3 H at 1.09 Å and 1 O at 1.43 Å", "C13": "2 C at 1.40 Å and 1 N at 1.41 Å", "C14": "1 O at 1.33 Å, 1 N at 1.34 Å (O–C–N 113°) and 1 S at 1.68 Å", "H1, H2, H3, H4, H5, H6, H7, H8, H9, H10, H11, H13 and H14": "1 C at 1.08 to 1.09 Å", "H12": "1 N at 1.04 Å, facing 1 N at 1.88 Å (N–H···N 171°)", "O": "2 C at 1.33 and 1.43 Å (120° apart)", "N1": "2 C at 1.34 Å (117° apart)", "N2": "1 H at 1.04 Å and 2 C at 1.34 and 1.41 Å (C–N–C 130°)", "S": "1 C at 1.68 Å"}, "lowest_mixture_of_other_formulas": [{"formula": "C", "share_of_atoms": 0.406}, {"formula": "(NH4)2S", "space_group": "Fm-3m", "share_of_atoms": 0.344, "formation_energy_eV_per_atom": -0.377, "structure_is_from": "OQMD"}, {"formula": "CH4", "space_group": "I-43m", "share_of_atoms": 0.156, "formation_energy_eV_per_atom": -0.258, "structure_is_from": "the Materials Project"}, {"formula": "H2O", "space_group": "R-3", "share_of_atoms": 0.094, "formation_energy_eV_per_atom": -1.067, "structure_is_from": "the Materials Project"}], "energy_above_that_mixture_meV_per_atom": 204}, "measured": ["Measured at 98 K: a = 7.958 Å, b = 9.217 Å, c = 9.684 Å, α = 73.67°, β = 81.87° and γ = 70.65° (Ellis et al., CrystEngComm, 2009; COD 7200822). The relaxed volume is 4.7% smaller. In the measured cell, the relaxed fractional coordinates put every atom but H within 0.09 Å of its measured place, and every H within 0.34 Å. A measured place of H is often rough, above all where it was found with X-rays, which hardly see H and put it too near the atom that it is bonded to."], "notes_on_the_results": {"notes": ["DFT reaches this structure both by itself and after a learned potential has taken the relaxation's first steps. No distortion of lower symmetry was looked for, except any that an order of spins or orbitals brings, so the crystal may be unstable against one.", "The strongest bonds, judged by their lengths, form separate C₁₂H₁₀N₂ and C₈H₉ONS groups, and the shortest contact between those is H–N at 1.88 Å. Between atoms other than H it is N–N at 2.91 Å.", "No moments survive from a start with parallel spins.", "The band gap is direct, at the zone-boundary point k = (0.5, 0, 0.5). The conduction bands are as low at a point near k = (0.52, 0.2, −0.23), to within 0.01 eV. Here k is in the reciprocal axes of the conventional cell."]}, "run_times": {"relaxation_and_ground_state": ["The learned potential PET-MAD, first guess at the structure, which DFT may not use (64 atoms): 51 s on 4 vCPUs (AMD EPYC).", "r²SCAN+rVV10 single point, 2 runs (64 atoms, 18 k-points, spin-polarised): 16 to 21 s each on 16 vCPUs.", "r²SCAN+rVV10 relaxation, 4 runs (64 atoms): from 12 s (18 k-points, 2 steps) to 35 s (72 k-points, 2 steps) on 16 vCPUs, summing to 1.7 min.", "r²SCAN+rVV10 single point with band energies, 3 runs (64 atoms, 18 k-points): from 11 s (bands at 15 k-points) to 23 s (bands at 52 k-points) on 16 vCPUs, summing to 57 s.", "Together these used 55 vCPU-minutes."]}}